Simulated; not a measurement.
{"formula": "CaMg14NiO16", "space_group": "Pmmm", "property": "Bader charges", "method": {"name": "r²SCAN+U (U = 2.4 eV on Ni), with Bader's analysis of the density", "program": "our DFT code", "known_error": "In our tests on over 100 crystals, our DFT code's and VASP's mean charges of an element differed by 0.01 e in the median, and by about 0.3 e at most, in perchlorates, where our DFT code's match a calculation with all the electrons."}, "notes": ["Sites are numbered by element in the order of the structure's list, and are given only where an element's atoms differ by 0.05 e or more.", "A Bader charge is not an oxidation state: in a salt it's usually smaller, and in an alloy it also counts how the atoms share the space.", "Our own script averages the atoms' charges, and gives any maximum of the density on a bond between two like atoms of a non-metal or metalloid to those atoms.", "The remaining notes are on the crystal's structure and ground state.", "In our tests on oxides of divalent Mn or Ni, the gap in r²SCAN with a U was mostly too narrow, by up to 1.8 eV.", "r²SCAN+U can choose the wrong magnetic order, or give one to a crystal that really has none."], "structure": {"cell": {"a": 4.269, "b": 8.483, "c": 8.49}, "sites": [["Ca", "1a", 0, 0, 0], ["Mg", "1c", 0, 0, 0.5], ["Mg", "1g", 0, 0.5, 0.5], ["Mg", "2o", 0.5, 0.2567, 0], ["Mg", "2p", 0.5, 0.251, 0.5], ["Mg", "2s", 0.5, 0, 0.2556], ["Mg", "2t", 0.5, 0.5, 0.2494], ["Mg", "4u", 0, 0.2538, 0.2529], ["Ni", "1e", 0, 0.5, 0], ["O", "1b", 0.5, 0, 0], ["O", "1d", 0.5, 0, 0.5], ["O", "1f", 0.5, 0.5, 0], ["O", "1h", 0.5, 0.5, 0.5], ["O", "2m", 0, 0.2627, 0], ["O", "2n", 0, 0.2528, 0.5], ["O", "2q", 0, 0, 0.2637], ["O", "2r", 0, 0.5, 0.2537], ["O", "4v", 0.5, 0.2504, 0.2496]], "relaxed_in": "r²SCAN+U (U = 2.4 eV on Ni)", "starting_structure": "a calculated one from the Materials Project"}, "values": {"mean_charges_e": {"Ca": 1.47, "Mg": 1.74, "Ni": 1.25, "O": -1.7}, "charges_of_unlike_sites_e": {"O1": -1.64, "O2": -1.74, "O3": -1.6, "O4": -1.74, "O5": -1.61, "O6": -1.74, "O7": -1.7, "O8": -1.67, "O9": -1.74}, "mean_basin_volumes_Å3": {"Ca": 9.6, "Mg": 4.5, "Ni": 8.7, "O": 14.1}}, "ground_state": {"method": "r²SCAN+U", "program": "our DFT code", "energy_above_hull_meV_per_atom": 37, "magnetic_order": "antiferromagnetic"}, "run_times": {"this_property": ["Our DFT code, r²SCAN+U single point with Bader charges (64 atoms, 72 k-points, spin-polarised): 64 s on 16 vCPUs (AMD EPYC)."]}}